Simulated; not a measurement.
{"film": "amorphous InGaZnO₄", "defect": "one H in an oxygen vacancy", "method": "Plane-wave PAW DFT in VASP 6.6.1, with the potentials In_d, Ga_d_GW, Zn, O and H, at 450 eV, in a periodic amorphous cell of about 72 metal atoms, made self-consistent at the one k-point (¼, ¼, ¼). Each run begins with a rough one in PBEsol, which in a charged cell gives a BRMIX warning, as it starts from neutral atoms. Every run is a single point at a structure that r²SCAN relaxed in our DFT code, in a cell that a learned potential had quenched. A defect's structure is a minimum from a search about one site. It needn't be the lowest there, nor its charge the stable one. The cell has one defect for about 100 O, and a uniform background cancels any charge. Its O are matched to the perfect film's by the least movement, which also names any vacant site, and a distance from the defect is from the nearest of that site and its H. r²SCAN and LAK are meta-GGAs, and HSE06 is a screened hybrid. A quadrupole coupling, as NMR sees it, is C_Q = eQV_zz/h, where V_zz is the largest principal value in size of the electric field gradient at the nucleus, with the atoms at rest and no spin. η is that tensor's asymmetry, from 0 to 1, and near 1 the sign of C_Q means little. Q is 2.85783 for ²H, −25.58 for ¹⁷O, 772 for ¹¹⁵In, 107 for ⁷¹Ga and 122 for ⁶⁷Zn, in mb (Pyykkö, Mol. Phys. 116, 1328, 2018), the last good to 8%. The cores are frozen, so their polarisation is left out. The atoms described are any H, any hydroxyl's O, the nearest metal to any H on metal and, where electrons are trapped, the nearby metal or pair of metals whose spheres gain most s electrons in r²SCAN. Beside an H, those must also match the metals that hold the electrons in our DFT code. If that leaves no O or no metal, the most changed one is added, which is that within 4 Å whose 1s level the defect moves most, up or down. In, Ga and Zn count as bonded to O within 2.65, 2.35 and 2.5 Å, and to H within 2.45, 2.2 and 2.25, and H to O within 1.3.", "film's_making": "The film is modelled by 8 cubic, periodic and stoichiometric cells of 168 atoms, with no surface and no hydrogen of their own. A learned potential cooled each from a melt, at 10 K/ps from 1,900 to 700 K, at no pressure. r²SCAN relaxed the cells to zero pressure, though a cube keeps a shear stress of about 1 GPa, and aged them: it put a vacancy (neutral, and +2) or a proton at each O, or a hydride beside each metal atom, relaxed, undid that and relaxed again, and kept any form that was over 0.04 eV lower with no O–O or metal–metal bond. A wider search can still find lower ones. A sputtered or ALD film isn't made so, and its structure may differ.", "known_errors": "Against PySCF's r²SCAN with all electrons in 11 small molecules, the gradients at In, Ga and Zn were on average 10 to 12% too small with the usual potentials, and 2 to 4% with semicore ones, which free the next s and p shells. With either they were about 4% too small at O, and 3% too large at H. In four cells of amorphous InGaZnO₄, semicore potentials raised In's by 10%, Ga's by 9% and Zn's by 4%. No value here is corrected for that. In five defects' cells with the usual potentials, a cutoff of 600 eV or four k-points moved an element's in r²SCAN by under 1% on average. No larger cell was tried, and no second code has repeated a film.", "lab_check": "Against seven measured couplings of Zn, Ga and O in crystalline oxides and hydroxides, r²SCAN's median miss was 20%, which misses our bar of 15%, LAK's 20% and HSE06's 18%. r²SCAN's were 20 to 26% too small at three Ga, 43% at the one Zn, and up to 17% too large at three O. With semicore potentials, which we tried afterwards, its median miss was 18%. We found none at In or H, or in a film.", "series": "Quadrupole couplings: single H atoms in oxygen vacancies in amorphous InGaZnO₄", "cell": {"name": "cell 7, site 126", "atoms_with_no_defect": "In24 Ga24 Zn24 O96", "side_Å": 12.85, "film's_density_g/cm³": 5.84}, "charge": "+1", "hydrogen_is": "H on metal", "metals_about_the_vacant_site_in_the_perfect_film": "In3Ga", "atoms_within_4_Å_of_the_defect_or_described_below,_by_their_numbers_in_this_cell,_xyz_in_Å": "the vacant site: -0.04 -0.19 0.56; H 167: 0.00 0.00 0.00; In 17: 1.33 1.30 -0.48; In 14: -1.36 -1.18 -0.82; Ga 40: 1.36 -1.12 2.08; O 127: -0.18 -0.56 2.95; O 94: 2.20 0.39 1.37; O 118: -1.65 0.82 -1.77; In 15: -2.15 -0.44 2.28; O 115: 0.16 -2.22 -1.71; O 122: 1.30 -2.63 0.97; O 130: -1.61 -2.55 1.01; O 90: 0.41 2.74 0.86; O 107: -2.95 -0.13 0.35; O 106: 2.79 -0.08 -1.12; O 93: 1.05 1.72 -2.62; O 151: -1.64 1.73 2.80; Ga 46: -0.61 1.18 -3.21; Ga 44: -3.14 1.39 -0.79; Ga 33: -0.20 -3.75 0.96; Ga 43: -1.26 3.05 1.52; Zn 65: -0.06 1.13 3.98; Zn 50: 0.96 -1.57 -3.28; O 79: -2.42 2.98 0.04", "nuclei": [{"nucleus": "²H of atom 167", "is": "an H on metal", "neighbours_(and_how_many_O_each_metal_has)": "In at 1.92 Å (5 O), In at 1.98 Å (5 O); nearest O at 2.56 and 2.62 Å", "C_Q_MHz": {"r²SCAN": 0.053, "LAK": 0.055, "HSE06": 0.054}, "η": {"r²SCAN": 0.23, "LAK": 0.24, "HSE06": 0.23}}, {"nucleus": "¹⁷O of atom 122", "is": "the most changed O within 4 Å", "neighbours_(and_how_many_O_each_metal_has)": "Ga at 1.87 Å (4 O), Ga at 1.87 Å (4 O), In at 2.13 Å (4 O)", "from_the_defect_Å": 2.81, "in_the_perfect_film": "Ga at 1.85 Å (4 O), Ga at 1.93 Å (5 O), In at 2.09 Å (4 O)", "moved_from_there_Å": 0.09, "in_the_perfect_film_in_r²SCAN": {"C_Q_MHz": 7.09, "η": 0.02}, "C_Q_MHz": {"r²SCAN": 6.89, "LAK": 6.51, "HSE06": 7.1}, "η": {"r²SCAN": 0.26, "LAK": 0.24, "HSE06": 0.26}}, {"nucleus": "¹¹⁵In of atom 17", "is": "the nearest metal to an H on metal", "neighbours": "O at 2.11, 2.17, 2.20, 2.25 and 2.30 Å; H at 1.92 Å; nearest metal Ga at 3.11 Å", "from_the_defect_Å": 1.92, "in_the_perfect_film": "O at 2.12, 2.16, 2.22, 2.23, 2.23 and 2.35 Å; nearest metal Ga at 3.14 Å", "moved_from_there_Å": 0.09, "in_the_perfect_film_in_r²SCAN": {"C_Q_MHz": 204, "η": 0.68}, "C_Q_MHz": {"r²SCAN": 150, "LAK": 149, "HSE06": 156}, "η": {"r²SCAN": 0.52, "LAK": 0.5, "HSE06": 0.52}}], "other_atoms_within_4_Å": {"columns": "the atom (and its neighbours), its distance from the defect in Å, C_Q in MHz in the perfect film in r²SCAN, the same here in r²SCAN, LAK and HSE06, and η here in r²SCAN", "rows": ["In 14 (5 O and 1 H, was 6 O) 1.98 201 195 195 203 0.83", "Ga 40 (4 O, was 5 O) 2.27 -14.6 3.7 3.6 3.7 0.85", "O 127 (InGaZn, was InGaZn2) 2.42 3.11 5.33 5.02 5.51 0.53", "O 94 (InGa2) 2.46 -3.00 4.47 4.17 4.68 0.79", "O 118 (InGa2) 2.56 4.97 5.22 4.89 5.43 0.69", "In 15 (6 O) 2.72 -270 224 223 234 0.85", "O 115 (InZn2) 2.81 -3.14 -3.68 -3.41 -3.92 0.78", "O 130 (In2GaZn) 2.87 3.41 4.25 3.94 4.46 0.42", "O 90 (InGa2) 2.90 5.16 5.15 4.73 5.43 0.39", "O 107 (In2GaZn) 2.92 -3.54 -3.48 -3.34 -3.65 0.37", "O 106 (In2Ga) 3.01 3.60 3.90 3.61 4.12 0.37", "O 93 (InGa2) 3.30 5.05 4.89 4.53 5.12 0.61", "O 151 (In2GaZn) 3.35 -1.64 -2.15 -2.06 -2.22 0.49", "Ga 46 (4 O) 3.47 -4.8 6.2 6.2 6.5 0.65", "Ga 44 (5 O) 3.52 -15.5 -15.5 -15.7 -16.0 0.20", "Ga 33 (4 O) 3.58 -9.8 -12.5 -12.5 -13.0 0.58", "Ga 43 (4 O) 3.59 9.4 -9.4 -9.3 -9.6 0.56", "Zn 65 (4 O) 3.66 17.6 17.6 18.0 17.8 0.29", "Zn 50 (4 O) 3.76 -24.2 23.4 23.7 24.0 0.96", "O 79 (Ga3) 3.84 6.16 6.30 5.93 6.49 0.26"]}, "run_times": ["r²SCAN ground state, with core levels and field gradients, in VASP, 2 runs (168 atoms): 490 to 541 s each on 16 vCPUs (AMD EPYC, Intel Xeon).", "LAK ground state, with core levels and field gradients, in VASP (168 atoms): 878 s on 16 vCPUs (Intel Xeon).", "HSE06 ground state, with core levels and field gradients, in VASP (168 atoms): 2,683 s on 16 vCPUs (Intel Xeon)."]}